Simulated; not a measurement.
{"formula": "KGaS2", "space_group": "C2/c", "property": "spin–orbit splittings at the band edges", "method": {"name": "r²SCAN with spin–orbit coupling", "program": "dft", "known_error": "In our tests on 11 semiconductors with no atom heavier than tellurium, r²SCAN's split-off energies were typically 5% under the measured ones (in Carrier and Wei, arXiv:cond-mat/0403409), while its gaps are usually too narrow, and its spin splittings have had only one test against measurement (Sakano et al., arXiv:1205.3005)."}, "notes": ["The bands, and so the gap, were made self-consistent with spin–orbit coupling, with no atom moved.", "The crystal has an inversion, which with time reversal keeps every level twofold, so no band's spins are split.", "The remaining notes are on the crystal's structure and ground state.", "The gap in r²SCAN is typically 20 to 30% too narrow, by our tests."], "caution": "The crystal's structure or ground state is in some doubt; see the notes after the results.", "structure": {"cell": {"a": 10.455, "b": 10.455, "c": 14.838, "beta": 100.17}, "sites": [["K", "8f", 0.0358, 0.1875, 0.3899], ["K", "8f", 0.2152, 0.4383, 0.1107], ["Ga", "8f", 0.1018, 0.189, 0.6632], ["Ga", "8f", 0.1451, 0.4359, 0.8372], ["S", "4e", 0, 0.4328, 0.25], ["S", "4e", 0, 0.9425, 0.25], ["S", "8f", 0.045, 0.3125, 0.932], ["S", "8f", 0.2055, 0.0628, 0.5715], ["S", "8f", 0.2451, 0.1878, 0.2495]], "relaxed_in": "r²SCAN", "starting_structure": "a calculated one from the Materials Project"}, "values": {"r²SCAN_gap_without_the_coupling_eV": 3.21, "r²SCAN_gap_with_the_coupling_eV": 3.21, "valence_top_at": "Γ", "conduction_bottom_at": "Γ", "valence_spin_splitting_meV": 0, "valence_spin_splitting_coefficient_α_eV_Å": 0, "conduction_spin_splitting_meV": 0, "conduction_spin_splitting_coefficient_α_eV_Å": 0}, "ground_state": {"method": "r²SCAN", "program": "dft", "energy_above_hull_meV_per_atom": 0, "magnetic_order": "none"}, "notes_on_the_results": {"notes": ["Without the coupling, neither edge is a threefold level that lies clear of the other bands, so no split-off energy is given.", "The remaining notes are on the crystal's structure and ground state.", "Learned potentials relaxed some other structures of this formula and put them higher, and DFT didn't calculate them, so one may still be lower."]}, "run_times": {"this_property": ["r²SCAN+SOC single point with band energies (32 atoms, 16 k-points, with a search for the band edges over many further k-points): 28 s on 16 vCPUs (AMD EPYC)."]}}